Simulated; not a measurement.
{"formula": "Rb2PdBr2Cl2", "space_group": "Pmm2", "property": "band gap", "method": {"name": "HSE06, without phonons or spin–orbit coupling, but for the values that name the coupling", "program": "dft", "known_error": "We have no test on such crystals, and in our tests on nine compounds of Pd, Pt or Ir without moments, none an oxide, fluoride or chloride, HSE06 missed the measured gap by 0.3 eV on average, either way."}, "notes": ["If this gap lies between the filled and the empty d levels of Pd, excitations within that shell can absorb light far below it.", "Coordinates of k are in the reciprocal axes of the conventional cell."], "structure": {"cell": {"a": 4.348, "b": 7.353, "c": 7.343}, "sites": [["Rb", "1a", 0, 0, 0], ["Rb", "1b", 0, 0.5, 0.459], ["Pd", "1c", 0.5, 0, 0.4817], ["Br", "2h", 0.5, 0.2353, 0.7164], ["Cl", "2h", 0.5, 0.2245, 0.2565]], "relaxed_in": "r²SCAN+rVV10", "starting_structure": "a calculated one from the Open Quantum Materials Database"}, "values": {"band_gap_eV": 2.85, "gap_type": "indirect, but nearly direct", "valence_top_at": "zone-boundary point k = (0, 0, 0.5)", "conduction_bottom_at": "zone-boundary point k = (0, 0.5, 0.5)", "least_direct_gap_eV": 2.87, "least_direct_gap_at": "zone-boundary point k = (0, 0.5, 0.5)", "band_gap_with_spin_orbit_eV": 2.75}, "ground_state": {"method": "r²SCAN+rVV10", "program": "dft", "energy_above_hull_meV_per_atom": 1, "band_gap_eV": 1.62, "magnetic_order": "none"}, "notes_on_the_results": {"notes": ["The gap with spin–orbit coupling is HSE06's, less the 0.10 eV that the coupling takes from the gap in r²SCAN on this structure."]}, "run_times": {"this_property": ["HSE06 single point with band energies (7 atoms, 54 k-points, bands at 8 k-points): 29 s on 16 vCPUs (Intel Xeon).", "r²SCAN single point, 2 runs (7 atoms): 9 s (54 k-points) and 16 s (160 k-points) on 4 vCPUs (Intel Xeon).", "r²SCAN single point with band energies, 2 runs (7 atoms, 54 k-points): 14 s (bands at 11 k-points) and 23 s (bands at 68 k-points) on 4 vCPUs (Intel Xeon).", "r²SCAN+SOC single point with band energies (7 atoms, 54 k-points, with a search for the band edges over many further k-points): 26 s on 16 vCPUs (Intel Xeon).", "Together these used 19 vCPU-minutes.", "Of these, the runs added for a study of the band edges with spin–orbit coupling (methods run: r²SCAN, r²SCAN+SOC) used 11 vCPU-minutes.", "A calculation may also rest on runs that weren't added for it."]}}